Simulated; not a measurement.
{"formula": "Na2Au3Si2", "space_group": "C2/m", "property": "Mössbauer parameters", "of": {"nucleus": "197Au"}, "method": {"name": "r²SCAN", "program": "dft", "known_error": "Those of linear gold(I) were 11 to 38% too small, and those of square-planar gold(III) up to 1.9 mm/s off, most of all where the measured one is near zero."}, "notes": ["Spin–orbit coupling is left out, which can move the gradients at and beside Au. In our tests it moved some heavy elements' by next to nothing, and Bi's in Bi₂Se₃ by over half.", "Where the asymmetry is near 1, the signs and Vzz's axis say little.", "The line was fitted to shifts from −1.47 to +2.45 mm/s, so one outside that range may be further off."], "structure": {"cell": {"a": 10.827, "b": 4.367, "c": 6.286, "beta": 114.13}, "sites": [["Na", "4i", 0.371, 0, 0.67], ["Au", "2a", 0, 0, 0], ["Au", "4i", 0.3062, 0, 0.1625], ["Si", "4i", 0.0882, 0, 0.6961]], "relaxed_in": "r²SCAN", "starting_structure": "a guess, made by putting other elements into another crystal's structure, and relaxing or resizing it with learned potentials"}, "values": {"sites": {"Au1": {"isomer_shift_mm_per_s": null, "quadrupole_splitting_mm_per_s": -5.01, "Vzz_1e21_V_per_m2": -46.4, "asymmetry": 0.33, "Vzz_axis": "towards a neighbouring Si"}, "Au2": {"isomer_shift_mm_per_s": null, "quadrupole_splitting_mm_per_s": -3.55, "Vzz_1e21_V_per_m2": -30.0, "asymmetry": 0.86, "Vzz_axis": "along b"}}}, "ground_state": {"method": "r²SCAN", "program": "dft", "energy_above_hull_meV_per_atom": 2, "magnetic_order": "none"}, "notes_on_the_results": {"notes": ["The parameters are for atoms at rest. Velocities are for the γ ray of 77.3 keV. The splitting has the sign of eQVzz, for the ground level's tabulated quadrupole moment Q of +547 mb (Stone, IAEA, INDC(NDS)-0833, 2021). A site's number counts its element's sites in the structure's order.", "At Au1 the isomer shift comes out as +5.11 mm/s.", "At Au2 the isomer shift comes out as +3.50 mm/s.", "By Löwdin's projections in the DFT code, Au1's d orbitals hold 9.74 electrons, and dxy + dx²−y² − (dxz + dyz)/2 − dz² is +0.17, with z along the axis of Vzz; Au2's d orbitals hold 9.67 electrons, and dxy + dx²−y² − (dxz + dyz)/2 − dz² is +0.11, with z along the axis of Vzz. These counts move charge from anions to cations, so they compare only between sites with like neighbours, and to about 0.03 electron. A positive imbalance makes Vzz more positive, but uneven p orbitals, which aren't counted, often outweigh it.", "The isomer shift is against a source in Pt, from the density at the nucleus by a straight line that is fitted to the measured shifts of 12 sites. It misses those by nearly a fifth of their range, so the shift isn't given as a value."]}, "run_times": {"this_property": ["r²SCAN single point with electric field gradients (7 atoms, 3,159 k-points): 64 s on 16 vCPUs (Intel Xeon).", "r²SCAN single point with electric field gradients on a coarser k-mesh as a check (7 atoms, 1,470 k-points): 29 s on 4 vCPUs (Intel Xeon).", "r²SCAN single point (7 atoms, 672 k-points): 10 s on 16 vCPUs (Intel Xeon).", "Together these used 22 vCPU-minutes."]}}